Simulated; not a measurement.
{"formula": "V5SiC2", "space_group": "I4/mcm", "property": "dilute substitutional solute", "of": {"solute": "Al"}, "method": {"name": "r²SCAN supercell, relaxed in a fixed cell and corrected for its strain", "program": "dft", "known_error": "In pure non-magnetic metals, plain r²SCAN missed 22 measured heats of solution by 0.13 eV on average and up to 0.5, 32 changes of volume by 0.6 Å³ and up to 3.8, with transition metals' the worst, and 18 bindings with a vacancy by 0.07 eV and up to 0.2, and all three heats at saturation were 0.3 to 0.7 eV too high; no compound was checked."}, "notes": ["One atom of Al took the place of one of Si or V or C in a supercell of 80 atoms that repeats every 10.4 Å, and the atoms were relaxed in the fixed cell. Each of four unlike sites was calculated.", "An element's sites are numbered in the order in which the structure lists them."], "values": {"replaces": "Si", "heat_of_solution_from_its_element_eV": 0.29, "chemical_potential_of_the_replaced_atom_for_that_heat_from_its_element_eV": -1.33, "heat_of_solution_at_saturation_eV": 0.94, "change_of_volume_Å3_per_solute_atom": 2.9}, "structure": {"cell": {"a": 5.7, "c": 10.436}, "sites": [["V", "4c", 0, 0, 0], ["V", "16l", 0.1565, 0.6565, 0.1333], ["Si", "4a", 0, 0, 0.25], ["C", "8h", 0.3537, 0.8537, 0]], "relaxed_in": "r²SCAN", "starting_structure": "a calculated one from the Open Quantum Materials Database"}, "ground_state": {"method": "r²SCAN", "program": "dft", "energy_above_hull_meV_per_atom": 16, "magnetic_order": "none"}, "notes_on_the_results": {"notes": ["Its heat of solution on Si is 0.29 eV, counted from fcc Al (space group Fm-3m). That is for the growth of the host that favours the solute most, with a chemical potential, counted from the element at 0 K, of −1.33 eV for Si, in equilibrium with solid V₃SiC (structure by analogy), solid V₂C (structure by analogy) and solid V₁₀Si₆C (structure by analogy). The heat would be 1.38 eV on V2, 1.62 eV on C and 1.71 eV on V1, in the growth that favours each. So those differences needn't be site preferences. The Al prefers the site of Si to that of V2 by 1.17 eV where the host is grown poorest in Si or C, and the site of Si to that of V2 by 0.99 eV where it is poorest in V. At saturation the heat on Si is 0.94 eV, with chemical potentials, counted from the elements at 0 K, of −0.64 eV for Al and −1.33 eV for Si, in equilibrium with solid V₃SiC (structure by analogy), solid V₂C (structure by analogy), solid V₂AlC from the Materials Project and solid V₁₀Si₆C (structure by analogy). That heat depends on how stable solid V₃SiC, solid V₂C and solid V₁₀Si₆C really are, for which only a predicted structure was used. The higher the heat at saturation, the less dissolves.", "With the Al on Si, relaxing moves the nearest atoms: 10 V by 0.03 Å outwards. The Al stays on the site, and as nearest neighbours has 10 V at 2.50 to 2.63 Å. By the cell's stress and the host's bulk modulus, each atom of Al would swell the crystal by 2.9 Å³, or 27% of a mean atom's volume. This state has no moments, and no run started with one on the solute.", "On V2 the Al would change the volume by +1.3 Å³, and has 3 C at 2.19 to 2.29 Å, 2 Si at 2.48 Å and 1 V at 2.53 Å. On C it would change the volume by +10.8 Å³, and has 1 C at 2.05 Å and 8 V at 2.33 to 2.38 Å. On V1 it would change the volume by +0.2 Å³, and has 4 C at 2.14 Å, 8 V at 2.58 Å and 2 Si at 2.62 Å.", "No site between the atoms was calculated. Each cell was relaxed again after the Al had been pushed 0.3 Å off its place, so that no symmetry could hold it. That gained no more than 0.02 eV. A lower form may still have been missed. Zero-point motion and the entropy of vibrations are left out."]}, "run_times": {"this_property": ["Choice of a supercell: 2 s on 16 vCPUs (AMD EPYC).", "r²SCAN single point, 3 runs (16 atoms, 960 k-points): 2.6 to 3.6 min each on 4 vCPUs (AMD EPYC), summing to 9.7 min.", "r²SCAN single point, 8 runs (80 atoms): from 80 s (3×3×3 k-mesh, spin-polarised) to 10 min (192 k-points) on 16 vCPUs (Intel Xeon), summing to 32 min.", "r²SCAN relaxation in a fixed cell, 12 runs (80 atoms, 3×3×3 k-mesh): from 29 s to 4.8 min (both of those: 5 steps) on 16 vCPUs, summing to 23 min.", "Together these used 15 vCPU-hours.", "Its runs, timed or not, include those on the perfect crystal, but not any shared ones behind its elements' energies and its competing phases."]}}